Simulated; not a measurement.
{"formula": "SrAgAl2Si", "space_group": "Imm2", "property": "orbital make-up of the electronic states", "method": {"name": "r²SCAN, with Löwdin's projections of the states", "program": "our DFT code", "known_error": "In our tests on 61 crystals, our DFT code and VASP agreed within 0.05 eV on a centre and 1 point on a share nine times in ten, but another choice of orbitals often changes a share by 10 to 60% of itself, and typically moves a centre by 0.1 eV, or by 0.3 for an early metal's d and 0.7 for a metal's p."}, "notes": ["Our DFT code projects the states on free atoms' orbitals, made orthogonal by Löwdin's method, and our own script averages over energy, so counts and shares are approximate.", "A shell's centre is the mean energy of the middle 80% of its filled states, over all its element's atoms, and its marks are the means around their 10% and 90% points. Its count includes its share of the bonds, so a formally empty shell has one too.", "Energies are from the Fermi level, and states are counted down to −12 eV, or −17 for Al 3p and Si 3p. A shell may have gaps between its marks, so its centre is a mean and needn't be a level. Weight in a distant band can pull a mark far out, and the centre too.", "Densities of states are of both spins, and are converged to about 5%, except beside narrow peaks and in dips. Those at the Fermi level are averaged over about 0.1 eV, so beside a steep edge they take in its tail.", "The rest of the states lies in shells that aren't named, such as most elements' outer s, or in no orbital, as between the atoms. Most metals' empty p shells aren't projected on, so their neighbours' counts and shares take in part of that weight.", "The empty d shell of Sr is projected on for the shares, and not for the counts.", "The d shell of Sr is wide enough to take in part of the neighbours' states, so its weight at the Fermi level can be too high."], "caution": "The crystal's structure or ground state is in some doubt; see the notes after the results.", "values": {"filled_shells": {"Ag 4d": {"electrons_per_atom": 9.8, "centre_eV": -5.64, "lower_mark_eV": -6.4, "upper_mark_eV": -4.4}, "Al 3p": {"electrons_per_atom": 2.5, "centre_eV": -3.25, "lower_mark_eV": -7.6, "upper_mark_eV": -0.8}, "Si 3p": {"electrons_per_atom": 3.4, "centre_eV": -3.07, "lower_mark_eV": -6.3, "upper_mark_eV": -1.0}}, "states_at_the_fermi_level_per_eV_per_atom": 0.22, "mean_states_per_eV_per_atom_in_ranges_from_the_fermi_level": {"−1.5 to 0 eV": 0.33, "−0.3 to 0 eV": 0.24, "0 to 0.3 eV": 0.2, "0 to 1.5 eV": 0.31}, "shares_at_the_fermi_level_percent": {"Al 3p": 37, "Sr 4d": 27, "Si 3p": 16, "Ag 4d": 5, "the rest": 15}, "states_at_the_fermi_level_per_eV_per_atom_of_its_element": {"Sr 4d": 0.3, "Ag 4d": 0.053, "Al 3p": 0.2, "Si 3p": 0.18}}, "structure": {"cell": {"a": 4.237, "b": 4.431, "c": 11.081}, "sites": [["Sr", "2a", 0, 0, 0], ["Ag", "2b", 0, 0.5, 0.2559], ["Al", "2a", 0, 0, 0.6173], ["Al", "2b", 0, 0.5, 0.756], ["Si", "2a", 0, 0, 0.3908]], "relaxed_in": "r²SCAN", "starting_structure": "a calculated one from the Alexandria database"}, "ground_state": {"method": "r²SCAN", "program": "our DFT code", "energy_above_hull_meV_per_atom": 37, "magnetic_order": "none"}, "notes_on_the_results": {"notes": ["Within 1.5 eV of the Fermi level the density of states, per eV and atom and averaged over about 0.1 eV, is highest (0.63) at the lower end of that range. Within 1.5 eV of the Fermi level it is lowest (0.17) at +0.35 eV.", "The remaining notes are on the crystal's structure and ground state.", "The crystal lies 37 meV per atom above another structure of this formula, one from our own calculations in space group I4mm."]}, "run_times": {"this_property": ["Our DFT code, r²SCAN single point with density of states, 2 runs (5 atoms, 9×9×9 k-mesh, 17×17×17 k-mesh for the density of states): 20 to 31 s each on 16 vCPUs (AMD EPYC).", "Of these, the runs added for the analysis of the shells (methods run: r²SCAN) used 8.3 vCPU-minutes.", "Of these, the runs added for the analysis of the Fermi level (methods run: r²SCAN) used 5.3 vCPU-minutes.", "A calculation may also rest on runs that weren't added for it."]}}